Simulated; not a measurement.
{"formula": "Ca2Hf3S8", "space_group": "C2/m", "property": "band gap under pressure", "method": {"name": "r²SCAN, from cells of slightly less and more volume with the shape and atoms relaxed, at 0 K", "program": "dft", "known_error": "In our tests of r²SCAN on nine mostly stiff crystals without moments, the gap's dE/d ln V was on average 1.0 eV from the measured one and its dE/dP 7 meV per GPa, though a soft crystal's error per GPa can be many times that."}, "notes": ["The slopes leave out spin–orbit coupling, which can change them.", "The remaining notes are on the crystal's structure and ground state.", "The gap in r²SCAN is typically 20 to 30% too narrow, by our tests."], "structure": {"cell": {"a": 13.799, "b": 7.497, "c": 6.39, "beta": 108.93}, "sites": [["Ca", "4i", 0.2614, 0, 0.8394], ["Hf", "2a", 0, 0, 0], ["Hf", "4h", 0, 0.2636, 0.5], ["S", "4i", 0.1072, 0, 0.4069], ["S", "4i", 0.3875, 0, 0.5629], ["S", "8j", 0.1108, 0.2336, 0.9029]], "relaxed_in": "r²SCAN", "starting_structure": "a calculated one from the Alexandria database"}, "values": {"gap_slope_with_pressure_meV_per_GPa": -34.4, "gap_slope_with_log_volume_eV": 2.05, "least_direct_gap_slope_with_log_volume_eV": 1.97, "hydrostatic_bulk_modulus_GPa": 59.6}, "ground_state": {"method": "r²SCAN", "program": "dft", "energy_above_hull_meV_per_atom": 21, "band_gap_eV": 1.9, "band_gap_with_spin_orbit_eV": 1.89, "magnetic_order": "none"}, "notes_on_the_results": {"notes": ["With 2% less and more volume (steps of 0.02 in ln V), and the shape and atoms relaxed, the pressure changes by +1.24 and −1.14 GPa, which is a bulk modulus of 59.6 GPa. Each 1% of volume changes a by 0.41%, b by 0.35% and c by 0.26%, and the angles too.", "The r²SCAN gap changes by −43 meV when squeezed and by +39 meV when stretched, so dE/d ln V is 2.05 eV and dE/dP is −34.4 meV per GPa.", "The least direct gap changes by −42 meV when squeezed and by +37 meV when stretched, so its dE/d ln V is 1.97 eV and its dE/dP is −33.0 meV per GPa."]}, "run_times": {"this_property": ["r²SCAN relaxation in a fixed cell, 7 runs (13 atoms, 135 k-points): from 15 s (3 steps) to 26 s (5 steps) on 16 vCPUs (AMD EPYC), summing to 2.4 min.", "r²SCAN single point with band energies, 3 runs (13 atoms, 32 k-points): from 11 s (bands at 53 k-points) to 13 s (bands at 54 k-points) on 16 vCPUs (AMD EPYC), summing to 35 s.", "Together these used 48 vCPU-minutes."]}}